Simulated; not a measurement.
{"material": "ZrO2, as a (011) film at -2% biaxial strain", "series": ["ZrO2, in a cell of 32 formula units, as a film at -2% strain: the film's plane changes", "Fluorite oxides, in a cell of 32 formula units, as a (011) film at -2% strain: the host changes", "ZrO2, in a cell of 32 formula units, as a (011) film: the strain changes"], "method": "Plane-wave PAW DFT in our DFT code, with static nuclei, in a neutral periodic cell of 32 formula units, Zr32O64. Structures were searched with the learned potential PET-MAD, which also proposed the steps, and relaxed on r²SCAN+rVV10's forces at the k-point (¼, ¼, ¼). Values in r²SCAN, PBEsol and LDA are each relaxed again in that functional, on its own lattice, and HSE06's are single points on the r²SCAN+rVV10 structures. Energies, gaps and charges are taken on four k-points that include Γ, after a search for lower electronic states, which also tries spin in the main method, and in the others if the gap is narrow. A gap is between the last filled and the first empty level there, a defect's included. The smooth cutoff is centred at 570 eV, or 510 eV in HSE06. The film is a bulk cell with no surfaces, whose plane is held at this strain from the same composition's stress-free polar phase (positive is tensile). It can stretch and shear out of that plane. The polar phase's long axis is a, its polar and spacer layers alternate along b, and its polar axis is c. Space groups are those of the pure oxides. The starting state was tested for a plateau by relaxing its atoms further, towards 0.001 eV/Å, and then its cell if they moved, and any fall of over 0.5 meV per formula unit was kept. The reversed states and any minimum on a route weren't tested so. Coordinations are Hoppe's effective ones, with their weighted bond lengths. Uniform reversal is a climbing elastic band on which the rows of anions along c are held in step, as is the ions' net shift along a and b. The atoms are otherwise free. A barrier is its top over the starting state. That top wasn't tested for a second unstable direction, so a lower way may lie beside it. The polarisation is half the charge that a reversal moves along c, by Berry phases. Those phases, and the images' and the reversed state's energies, are at (¼, ¼, ¼). The steepest slope is the field along c at which the band's own path would run downhill throughout. Nothing is relaxed in a field, so it only estimates the intrinsic coercive field. Real films switch by nuclei and moving walls, at lower fields. The free path holds no atoms, and its barrier depends on the cell's size. It was searched with PET-MAD, on which its way between the saddles rests. The other methods have only the saddle that is highest in the main one.", "known_errors": ["The checks against measurements give mean differences, for r²SCAN+rVV10 unless another method is named. Our marks were set beforehand. A value's is in brackets, and changes between compositions or stresses have to be within 50% of their size, with 80% going the right way.", "The polarisation by the tetragonal route, against spontaneous ones inferred from Y-doped HfO2 films: 12% off on 3 values (mark 20%). This met our marks.", "That polarisation, against √3 times the remanent one of (111) HfO2 films with Ce, Y or Zr: 2.1 times as large on 5 values (mark 20%); the changes are 46% off; 2 of 2 go the right way. This missed our marks. A remanent value counts only the part of a film that is polar and switches.", "The steepest slope of a uniform reversal's energy against its polarisation, on the route where it's least, against the coercive fields along c of (111) HfO2 films with Ce, Y or Zr: 7.7 times as large on 5 values (mark 50%). This missed our marks. Films switch by nuclei and moving walls.", "Barriers have no measured values. Other dopants weren't checked, nor the effects of vacancies or strain.", "VASP's r²SCAN+rVV10 differs by 4% on 22 barriers (of 74 meV per formula unit on average).", "In undoped crystals, on 24 barriers (of 106 meV per formula unit on average), the differences from the RPA are 5% for r²SCAN+rVV10, 7% for r²SCAN, 5% for PBEsol, 9% for LDA and 12% for HSE06.", "The free path is searched twice, the second time harder, and the lower sound one is kept. ", "Our DFT code warns that the Berry phases' mesh is coarse, but 2×2×4 k-points changed 15 polarisations by 0.3% at most.", "Another quasi-random arrangement of the dopants changed 48 uniform barriers by 11% on average, and 37 meV per formula unit at most."], "doubts": ["Some of these results are doubtful; see the notes after them."], "starting_state": {"r²SCAN+rVV10": {"a_b_c_A": [5.165, 5.068, 5.072], "angles_deg": [87.8, 90.0, 90.0], "volume_per_cation_site_A3": 33.17, "by_element": {"Zr": {"coordination": 6.8, "bond_A": 2.134, "bader_charge_e": 2.69}, "O": {"coordination": 3.4, "bond_A": 2.133, "bader_charge_e": -1.34}}, "mean_anion_shifts_from_fluorite_A": {"tetragonal_along_a": 0.345, "polar_along_c": 0.3, "antipolar_along_c": 0.286}, "mean_stress_in_the_plane_GPa": -7.7}, "gap_eV": {"r²SCAN+rVV10": 4.46, "HSE06": 5.58}}, "uniform_reversal": {"by the tetragonal structure": {"motion": "The threefold oxygens go back through their fluorite sites, and the same layers end polar.", "barrier_meV_per_formula_unit": {"r²SCAN+rVV10": 37.1, "r²SCAN": 35.3, "PBEsol": 35.0, "HSE06": 34.2}, "polarisation_uC_per_cm2": {"r²SCAN+rVV10": 57.9, "r²SCAN": 56.3, "PBEsol": 58.4, "LDA": 59.8}, "steepest_slope_as_a_field_there_and_back_MV_per_cm": {"r²SCAN+rVV10": [10.3, 9.9], "r²SCAN": [9.6, 9.7], "PBEsol": [9.9, 9.6], "LDA": [9.7, 9.6]}, "reversed_state's_energy_meV_per_formula_unit": {"r²SCAN+rVV10": 0.0, "r²SCAN": 0.0, "PBEsol": 0.0, "LDA": 0.0}, "r²SCAN+rVV10": {"tetragonal_minimum": "yes", "polarisation_normal_to_the_film_uC_per_cm2": 41.7, "anions'_mean_travel_against_the_cations_A": 0.601, "effective_charge_of_an_anion_over_that_travel_e": -1.99, "images": {"charge_switched_uC_per_cm2": [0.0, 7.2, 14.5, 21.2, 27.0, 42.1, 58.8, 74.4, 89.0, 94.3, 101.5, 108.7, 115.8], "energy_meV_per_formula_unit": [0.0, 7.3, 22.5, 33.9, 37.2, 23.1, 10.4, 22.5, 35.8, 33.0, 21.5, 7.0, 0.0], "largest_force_left_eV_per_A": 0.03}}, "top": {"r²SCAN+rVV10": {"a_b_c_A": [5.165, 5.08, 5.088], "angles_deg": [87.5, 90.0, 90.0], "volume_per_cation_site_A3": 33.35, "by_element": {"Zr": {"coordination": 6.5, "bond_A": 2.13, "bader_charge_e": 2.69}, "O": {"coordination": 3.3, "bond_A": 2.13, "bader_charge_e": -1.35}}, "mean_anion_shifts_from_fluorite_A": {"tetragonal_along_a": 0.289, "polar_along_c": 0.15, "antipolar_along_c": 0.104}, "mean_stress_in_the_plane_GPa": -6.8}, "gap_eV": {"r²SCAN+rVV10": 4.6, "HSE06": 5.75}}}, "with the layers changing roles": {"motion": "The spacer layers turn polar as the polar ones turn into spacers. Halfway is the Pbcn structure, or the tetragonal one where the antipolar shift vanishes.", "barrier_meV_per_formula_unit": {"r²SCAN+rVV10": 35.7, "r²SCAN": 34.5, "PBEsol": 34.0, "HSE06": 32.8}, "polarisation_uC_per_cm2": {"r²SCAN+rVV10": 57.9, "r²SCAN": 56.3, "PBEsol": 58.4, "LDA": 59.8}, "steepest_slope_as_a_field_there_and_back_MV_per_cm": {"r²SCAN+rVV10": [9.8, 9.7], "r²SCAN": [9.2, 9.2], "PBEsol": [9.3, 9.3], "LDA": [9.1, 9.1]}, "reversed_state's_energy_meV_per_formula_unit": {"r²SCAN+rVV10": 0.0, "r²SCAN": 0.0, "PBEsol": 0.0, "LDA": 0.0}, "antipolar_shift_near_halfway_A": {"r²SCAN+rVV10": 0.0, "r²SCAN": 0.0, "PBEsol": 0.0, "LDA": 0.0}, "r²SCAN+rVV10": {"polarisation_normal_to_the_film_uC_per_cm2": 41.7, "anions'_mean_travel_against_the_cations_A": 0.601, "effective_charge_of_an_anion_over_that_travel_e": -1.99, "images": {"charge_switched_uC_per_cm2": [0.0, 11.9, 26.5, 36.9, 46.4, 53.7, 58.1, 63.3, 70.4, 79.2, 89.1, 103.9, 115.8], "energy_meV_per_formula_unit": [0.0, 16.2, 35.7, 28.8, 16.9, 11.2, 11.7, 17.9, 29.1, 35.7, 16.1, 0.0], "largest_force_left_eV_per_A": 0.03}}, "top": {"r²SCAN+rVV10": {"a_b_c_A": [5.165, 5.082, 5.089], "angles_deg": [87.4, 90.0, 90.0], "volume_per_cation_site_A3": 33.36, "by_element": {"Zr": {"coordination": 6.5, "bond_A": 2.13, "bader_charge_e": 2.69}, "O": {"coordination": 3.3, "bond_A": 2.13, "bader_charge_e": -1.35}}, "mean_anion_shifts_from_fluorite_A": {"tetragonal_along_a": 0.29, "polar_along_c": -0.152, "antipolar_along_c": 0.105}, "mean_stress_in_the_plane_GPa": -6.6}, "gap_eV": {"r²SCAN+rVV10": 4.61, "HSE06": 5.75}}}, "across the cation planes": {"motion": "The threefold oxygens go on through a plane of cations, by the Pbcm structure. That moves charge the opposite way to the other two routes.", "barrier_meV_per_formula_unit": {"r²SCAN+rVV10": 122.7, "r²SCAN": 135.6, "PBEsol": 129.8, "LDA": 126.4, "HSE06": 156.6}, "polarisation_uC_per_cm2": {"r²SCAN+rVV10": 64.6, "r²SCAN": 65.6, "PBEsol": 64.7, "LDA": 65.1}, "steepest_slope_as_a_field_there_and_back_MV_per_cm": {"r²SCAN+rVV10": [13.5, 13.5], "r²SCAN": [14.5, 14.5], "PBEsol": [14.4, 14.3], "LDA": [14.2, 14.2]}, "reversed_state's_energy_meV_per_formula_unit": {"r²SCAN+rVV10": 0.0, "r²SCAN": 0.0, "PBEsol": 0.0, "LDA": 0.0}, "r²SCAN+rVV10": {"polarisation_normal_to_the_film_uC_per_cm2": 46.5, "anions'_mean_travel_against_the_cations_A": 0.667, "effective_charge_of_an_anion_over_that_travel_e": -2.0, "images": {"charge_switched_uC_per_cm2": [0.0, 7.8, 18.2, 31.8, 47.6, 64.6, 81.6, 97.4, 111.0, 121.4, 129.2], "energy_meV_per_formula_unit": [0.0, 7.1, 30.8, 68.7, 106.4, 122.5, 106.5, 68.8, 31.0, 7.2, 0.0], "largest_force_left_eV_per_A": 0.04}}, "top": {"r²SCAN+rVV10": {"a_b_c_A": [5.165, 5.064, 4.975], "angles_deg": [88.9, 90.0, 90.0], "volume_per_cation_site_A3": 32.53, "by_element": {"Zr": {"coordination": 6.1, "bond_A": 2.117, "bader_charge_e": 2.67}, "O": {"coordination": 3.0, "bond_A": 2.103, "bader_charge_e": -1.34}}, "mean_anion_shifts_from_fluorite_A": {"tetragonal_along_a": 0.377, "polar_along_c": 0.622, "antipolar_along_c": 0.622}, "mean_stress_in_the_plane_GPa": -5.6}, "gap_eV": {"r²SCAN+rVV10": 4.58, "HSE06": 5.67}}}}, "easiest_uniform_route": {"r²SCAN+rVV10": "with the layers changing roles or by the tetragonal structure (within 2 meV)", "r²SCAN": "with the layers changing roles or by the tetragonal structure (within 2 meV)", "PBEsol": "with the layers changing roles or by the tetragonal structure (within 2 meV)", "HSE06": "with the layers changing roles or by the tetragonal structure (within 2 meV)"}, "lowest_free_path_found": {"search": "PET-MAD relaxed 14 paths, towards 3 reversed states. The one that was kept, by its r²SCAN+rVV10 top, began as the route across the cation planes, taken by single rows of oxygen. It has 4 high summits in PET-MAD, of which r²SCAN+rVV10 refined 1.", "barrier_meV_per_formula_unit": {"r²SCAN+rVV10": 19.4, "r²SCAN": 20.8, "PBEsol": 19.5, "LDA": 20.7, "HSE06": 24.1}, "PET-MAD": {"deepest_well_on_the_way_under_both_polar_states_meV_per_formula_unit": 28}, "r²SCAN+rVV10": {"barrier_eV_per_cell": 0.62, "barrier_over_the_lowest_uniform_one": 0.54, "rows_of_oxygen_at_the_top": {"under a fifth of the way": 0, "on their way": 1, "over four fifths of the way": 7}}, "top": {"r²SCAN+rVV10": {"a_b_c_A": [5.165, 5.072, 5.083], "angles_deg": [87.6, 90.0, 90.0], "volume_per_cation_site_A3": 33.26, "by_element": {"Zr": {"coordination": 6.7, "bond_A": 2.134, "bader_charge_e": 2.69}, "O": {"coordination": 3.4, "bond_A": 2.13, "bader_charge_e": -1.34}}, "mean_anion_shifts_from_fluorite_A": {"tetragonal_along_a": 0.298, "polar_along_c": 0.91, "antipolar_along_c": 0.916}, "mean_stress_in_the_plane_GPa": -5.9}, "gap_eV": {"r²SCAN+rVV10": 4.49, "HSE06": 5.62}}}, "changes": {"from": "ZrO2, as a (011) film at 0% biaxial strain", "the barrier to uniform reversal by the tetragonal structure, in meV per formula unit": {"r²SCAN+rVV10": -6.3, "r²SCAN": -6.4, "PBEsol": -8.2, "HSE06": -7.9, "methods_agree_on_the_sign": "yes"}, "the barrier to uniform reversal with the layers changing roles, in meV per formula unit": {"r²SCAN+rVV10": -7.7, "r²SCAN": -7.2, "PBEsol": -9.2, "HSE06": -9.4, "methods_agree_on_the_sign": "yes"}, "the barrier to uniform reversal across the cation planes, in meV per formula unit": {"r²SCAN+rVV10": -9.6, "r²SCAN": -9.1, "PBEsol": -8.0, "LDA": -9.4, "HSE06": -8.7, "methods_agree_on_the_sign": "yes"}, "the barrier on the lowest free path found, in meV per formula unit": {"r²SCAN+rVV10": -23.8, "r²SCAN": -20.8, "PBEsol": -23.6, "LDA": -21.0, "HSE06": -17.9, "methods_agree_on_the_sign": "yes", "note": "The two paths lead to different reversed states, by different routes, which the methods can rank differently."}, "the polarisation that reverses by the tetragonal structure, in μC/cm²": {"r²SCAN+rVV10": 4.2, "r²SCAN": 4.6, "PBEsol": 3.9, "LDA": 3.4, "methods_agree_on_the_sign": "yes"}, "the polarisation that reverses across the cation planes, in μC/cm²": {"r²SCAN+rVV10": -1.9, "r²SCAN": -2.2, "PBEsol": -1.5, "LDA": -1.0, "methods_agree_on_the_sign": "yes"}}, "r²SCAN+rVV10_structure_at_the_top_with_the_layers_changing_roles": {"cell_A": [[10.331, 0.0, 0.0], [-0.001, 10.161, 0.212], [-0.001, 0.242, 10.175]], "fractional_positions": {"Zr": "0.0058 0.9980 0.0294; 0.0058 0.9980 0.5294; 0.9911 0.2554 0.2801; 0.9911 0.2554 0.7801; 0.0058 0.4980 0.0294; 0.0058 0.4980 0.5294; 0.9911 0.7554 0.2801; 0.9911 0.7554 0.7801; 0.2441 0.9979 0.2794; 0.2441 0.9979 0.7794; 0.2588 0.2554 0.0300; 0.2588 0.2554 0.5300; 0.2441 0.4979 0.2794; 0.2441 0.4979 0.7794; 0.2588 0.7554 0.0300; 0.2588 0.7554 0.5300; 0.5058 0.9980 0.0294; 0.5058 0.9980 0.5294; 0.4911 0.2554 0.2801; 0.4911 0.2554 0.7801; 0.5058 0.4980 0.0294; 0.5058 0.4980 0.5294; 0.4911 0.7554 0.2801; 0.4911 0.7554 0.7801; 0.7441 0.9979 0.2794; 0.7441 0.9979 0.7794; 0.7588 0.2554 0.0300; 0.7588 0.2554 0.5300; 0.7441 0.4979 0.2794; 0.7441 0.4979 0.7794; 0.7588 0.7554 0.0300; 0.7588 0.7554 0.5300", "O": "0.1616 0.1094 0.1282; 0.0884 0.1094 0.3782; 0.1616 0.1094 0.6282; 0.0884 0.1094 0.8782; 0.1074 0.3660 0.1506; 0.1425 0.3660 0.4006; 0.1074 0.3660 0.6506; 0.1425 0.3660 0.9006; 0.1616 0.6094 0.1282; 0.0884 0.6094 0.3782; 0.1616 0.6094 0.6282; 0.0884 0.6094 0.8782; 0.1074 0.8660 0.1506; 0.1425 0.8660 0.4006; 0.1074 0.8660 0.6506; 0.1425 0.8660 0.9006; 0.4136 0.1419 0.1307; 0.3364 0.1419 0.3808; 0.4136 0.1419 0.6307; 0.3364 0.1419 0.8808; 0.3554 0.3861 0.1495; 0.3946 0.3861 0.3995; 0.3554 0.3861 0.6495; 0.3946 0.3861 0.8995; 0.4136 0.6419 0.1307; 0.3364 0.6419 0.3808; 0.4136 0.6419 0.6307; 0.3364 0.6419 0.8808; 0.3554 0.8861 0.1495; 0.3946 0.8861 0.3995; 0.3554 0.8861 0.6495; 0.3946 0.8861 0.8995; 0.6616 0.1094 0.1282; 0.5884 0.1094 0.3782; 0.6616 0.1094 0.6282; 0.5884 0.1094 0.8782; 0.6074 0.3660 0.1506; 0.6425 0.3660 0.4006; 0.6074 0.3660 0.6506; 0.6425 0.3660 0.9006; 0.6616 0.6094 0.1282; 0.5884 0.6094 0.3782; 0.6616 0.6094 0.6282; 0.5884 0.6094 0.8782; 0.6074 0.8660 0.1506; 0.6425 0.8660 0.4006; 0.6074 0.8660 0.6506; 0.6425 0.8660 0.9006; 0.9136 0.1419 0.1307; 0.8364 0.1419 0.3808; 0.9136 0.1419 0.6307; 0.8364 0.1419 0.8808; 0.8554 0.3861 0.1495; 0.8946 0.3861 0.3995; 0.8554 0.3861 0.6495; 0.8946 0.3861 0.8995; 0.9136 0.6419 0.1307; 0.8364 0.6419 0.3808; 0.9136 0.6419 0.6307; 0.8364 0.6419 0.8808; 0.8554 0.8861 0.1495; 0.8946 0.8861 0.3995; 0.8554 0.8861 0.6495; 0.8946 0.8861 0.8995"}}, "notes_on_the_results": {"doubts": ["In PET-MAD the free path passes through a structure 28 meV per formula unit below both polar states. The barrier that is given counts from the start, and the climb out of that structure is larger."]}, "run_times": ["tighter r²SCAN+rVV10 relaxations of the phases in our DFT code, 6 runs (96 atoms): 41 to 71 s each on 8 vCPUs (AMD EPYC, AMD EPYC 9755).", "one route's r²SCAN+rVV10 relaxations and elastic bands in our DFT code, with starts and steps from PET-MAD, 3 runs (96 atoms): 473 to 621 s each on 8 vCPUs (AMD EPYC 9755).", "a search for paths with PET-MAD, and its r²SCAN+rVV10 saddles in our DFT code, 2 runs (96 atoms): 948 to 1,179 s each on 16 vCPUs (AMD EPYC 9755, Intel Xeon 6975P-C).", "r²SCAN+rVV10 single points in our DFT code, with a search for lower electronic states and Bader charges (96 atoms): 1,407 s on 8 vCPUs (AMD EPYC 9755).", "the phases, bands and saddle relaxed again in r²SCAN, in our DFT code, with steps from PET-MAD (96 atoms): 1,354 s on 8 vCPUs (AMD EPYC 9755).", "tighter r²SCAN relaxations of the phases in our DFT code (96 atoms): 214 s on 8 vCPUs (AMD EPYC 9755).", "r²SCAN single points in our DFT code, with a search for lower electronic states (96 atoms): 632 s on 8 vCPUs (AMD EPYC 9755).", "the phases, bands and saddle relaxed again in PBEsol, in our DFT code, with steps from PET-MAD (96 atoms): 999 s on 8 vCPUs (AMD EPYC 9755).", "tighter PBEsol relaxations of the phases in our DFT code (96 atoms): 214 s on 8 vCPUs (AMD EPYC 9755).", "PBEsol single points in our DFT code, with a search for lower electronic states (96 atoms): 151 s on 8 vCPUs (AMD EPYC 9755).", "the phases, bands and saddle relaxed again in LDA, in our DFT code, with steps from PET-MAD (96 atoms): 1,120 s on 8 vCPUs (AMD EPYC 9755).", "tighter LDA relaxations of the phases in our DFT code (96 atoms): 127 s on 8 vCPUs (AMD EPYC 9755).", "LDA single points in our DFT code, with a search for lower electronic states (96 atoms): 130 s on 8 vCPUs (AMD EPYC 9755).", "HSE06 single points in our DFT code, with a search for lower electronic states (96 atoms): 54 s on one H100.", "r²SCAN+rVV10 single points in our DFT code, with a search for lower electronic states and Berry phases (96 atoms): 1,710 s on 8 vCPUs (AMD EPYC 9755).", "r²SCAN single points in our DFT code, with a search for lower electronic states and Berry phases (96 atoms): 2,003 s on 8 vCPUs (AMD EPYC 9755).", "PBEsol single points in our DFT code, with a search for lower electronic states and Berry phases (96 atoms): 442 s on 8 vCPUs (AMD EPYC 9755).", "LDA single points in our DFT code, with a search for lower electronic states and Berry phases (96 atoms): 346 s on 8 vCPUs (AMD EPYC 9755)."]}